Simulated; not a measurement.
{"formula": "Ba3Ir2H12", "space_group": "P-3m1", "property": "Seebeck coefficient against doping and temperature", "of": {"carriers": "electrons"}, "method": {"name": "Boltzmann equation at a constant relaxation time, on r²SCAN's bands with spin–orbit coupling", "program": "The DFT code and BoltzTraP2 26.3.1", "known_error": "In our only tests with gaps over 1 eV in r²SCAN, on three oxides and TiCoSb, whose gaps reach 2.2 eV, it fell short of all 14 measured coefficients, typically by a third. Our checks add no k-points between the lines that a note describes, so a value can occasionally be off by several times what they show, above all where many bands cross near an edge, as in a supercell."}, "notes": ["Each mass is that of one parabolic band with as many electrons and the same conductivity or Seebeck coefficient.", "The values without an axis are for grains of all orientations side by side.", "While one sign of carrier conducts, the coefficient depends on how the relaxation time changes with energy, and not on its length. The second set of values has scattering in proportion to the density of states, which in doped crystals missed measurements by more, nearly always falling short, and sometimes had the wrong sign.", "The highest power factor is sought among the dopings of 10¹⁷ to 10²¹ per cm³ that give the coefficient the carriers' own sign, and leave the Fermi level within 0.5 eV of the gap.", "Doping only moves the Fermi level in the static crystal's bands, which is crude at 10²¹ per cm³. Phonon drag and polarons are left out, and whether the crystal can be so doped or so heated isn't calculated.", "The remaining notes are on the crystal's structure and ground state.", "The gap in r²SCAN is typically 20 to 30% too narrow, by our tests.", "With spin–orbit coupling a gap in r²SCAN is usually too narrow, so it needn't be nearer the real one than the gap without."], "structure": {"cell": {"a": 5.48, "c": 8.887}, "sites": [["Ba", "1a", 0, 0, 0], ["Ba", "2d", "1/3", "2/3", 0.3592], ["Ir", "2d", "1/3", "2/3", 0.7596], ["H", "6i", 0.1867, 0.8133, 0.6528], ["H", "6i", 0.4733, 0.5267, 0.8716]], "relaxed_in": "r²SCAN", "starting_structure": "a calculated one from the Materials Project"}, "values": {"net_doping_per_cm3": [1e+18, 1e+19, 1e+20, 1e+21], "seebeck_coefficient_microvolt_per_K": {"300 K": [-643, -446, -259, -91], "600 K": [-726, -528, -330, -138], "900 K": [-758, -559, -361, -162]}, "seebeck_coefficient_with_scattering_by_density_of_states_microvolt_per_K": {"300 K": [-538, -342, -168, -75], "600 K": [-674, -476, -285, -125], "900 K": [-738, -539, -344, -164]}, "seebeck_coefficient_by_axis_microvolt_per_K": {"a": {"300 K": [-644, -447, -259, -91], "600 K": [-727, -529, -332, -140], "900 K": [-760, -561, -363, -165]}, "c": {"300 K": [-642, -445, -258, -91], "600 K": [-724, -525, -328, -133], "900 K": [-753, -555, -356, -157]}}, "conductivity_over_relaxation_time_1e18_per_ohm_m_s": {"300 K": [0.023, 0.23, 2.3, 20], "600 K": [0.02, 0.2, 2.0, 18], "900 K": [0.018, 0.18, 1.8, 17]}, "conductivity_over_relaxation_time_by_axis_1e18_per_ohm_m_s": {"a": {"300 K": [0.023, 0.23, 2.3, 20], "600 K": [0.02, 0.2, 2.0, 19], "900 K": [0.018, 0.18, 1.8, 17]}, "c": {"300 K": [0.023, 0.23, 2.3, 20], "600 K": [0.02, 0.2, 2.0, 18], "900 K": [0.018, 0.17, 1.7, 16]}}, "fermi_level_above_the_conduction_band_bottom_eV": {"300 K": [-0.12, -0.06, 0.01, 0.11], "600 K": [-0.3, -0.19, -0.06, 0.09], "900 K": [-0.51, -0.33, -0.15, 0.06]}, "conductivity_mass_in_electron_masses": {"300 K": [1.2, 1.2, 1.2, 1.4], "600 K": [1.4, 1.4, 1.4, 1.5], "900 K": [1.6, 1.6, 1.6, 1.7]}, "seebeck_mass_in_electron_masses": {"300 K": [3.2, 3.2, 3.4, 3.2], "600 K": [3.0, 3.0, 3.0, 2.7], "900 K": [2.6, 2.6, 2.6, 2.3]}, "highest_power_factor_over_relaxation_time_1e10_W_per_m_K2_s": {"300 K": 21, "600 K": 37, "900 K": 44}, "doping_at_that_power_factor_per_cm3": {"300 K": 4e+20, "600 K": 6e+20, "900 K": 8e+20}, "seebeck_coefficient_at_that_power_factor_microvolt_per_K": {"300 K": -154, "600 K": -176, "900 K": -186}, "gap_of_these_bands_eV": 3.18}, "ground_state": {"method": "r²SCAN", "program": "dft", "energy_above_hull_meV_per_atom": 0, "magnetic_order": "none"}, "notes_on_the_results": {"notes": ["The bands have a gap of 3.18 eV, against a gap of 3.51 eV without spin–orbit coupling.", "Within 0.3 eV of their bottom, the conduction bands have minima at K (2 valleys) and at M (3 valleys, 0.04 eV higher). Valleys with a barrier of under 15 meV between them count as one. Where two bands cross, the interpolation can make the crossing look like a valley.", "The sums count the calculated bands' states within 1.2 eV of the band edges, with BoltzTraP2's limit on the Fermi function's argument (fd._FD_XMAX) set to 60. For the second set, our script finds the mean squared velocity at each energy in bins of 0.005 meV, on up to eight randomly shifted k-meshes.", "BoltzTraP2 interpolated the bands from 290 k-points that symmetry leaves distinct, and misses further points near the edges by about 1 meV. The crystal's lattice planes lie up to 8.9 Å apart, so each k-point near a band edge was put on a line of 20 across the zone, at right angles to those planes. As a check, the sums were repeated with lines of half as many, and with a Fourier series that is smoother from one line to the next, each time with other random shifts. That changes the given tables of Seebeck coefficients and conductivities by 1% or less, with a coefficient's size taken as at least 86 μV/K and at most 500."]}, "run_times": {"this_property": ["r²SCAN+SOC single point with band energies, 2 runs (17 atoms, 75 k-points): 11 s (bands at 31 k-points) and 19 s (bands at 90 k-points) on 16 vCPUs (AMD EPYC).", "r²SCAN+SOC single point with band energies (17 atoms, 75 k-points, bands at 215 k-points): 83 s on 16 vCPUs (Intel Xeon).", "BoltzTraP2, band interpolation and Boltzmann transport, 3 runs (17 atoms, 13 bands): from 15 s (150 irreducible k-points) to 29 s (290 irreducible k-points) on 4 vCPUs (AMD EPYC), summing to 66 s.", "BoltzTraP2, band interpolation and search for valleys (17 atoms, 13 bands, 81 irreducible k-points): 2 s on 4 vCPUs (AMD EPYC).", "Together these used 35 vCPU-minutes."]}}